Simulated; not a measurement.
{"formula": "Mg2IrZn", "space_group": "Cmcm", "property": "orbital make-up of the electronic states", "method": {"name": "r²SCAN, with Löwdin's projections of the states", "program": "our DFT code", "known_error": "In our tests on 61 crystals, our DFT code and VASP agreed within 0.05 eV on a centre and 1 point on a share nine times in ten, but another choice of orbitals often changes a share by 10 to 60% of itself, and typically moves a centre by 0.1 eV, or by 0.3 for an early metal's d and 0.7 for a metal's p."}, "notes": ["Our DFT code projects the states on free atoms' orbitals, made orthogonal by Löwdin's method, and our own script averages over energy, so counts and shares are approximate.", "A shell's centre is the mean energy of the middle 80% of its filled states, over all its element's atoms, and its marks are the means around their 10% and 90% points. Its count includes its share of the bonds, so a formally empty shell has one too.", "In our tests against measurement (in arXiv:1505.05245 and arXiv:2007.11150), r²SCAN put the d states of Zn and Cd 1.6 to 3.2 eV too high.", "Energies are from the Fermi level, and states are counted down to −12 eV, or −17 for Zn 3d. A shell may have gaps between its marks, so its centre is a mean and needn't be a level. Weight in a distant band can pull a mark far out, and the centre too.", "Densities of states are of both spins, and are converged to about 5%, except beside narrow peaks and in dips. Those at the Fermi level are averaged over about 0.1 eV, so beside a steep edge they take in its tail.", "These states are calculated without spin–orbit coupling, which would split Ir 5d."], "caution": "Some of these results are doubtful; see the notes after them.", "values": {"filled_shells": {"Ir 5d": {"electrons_per_atom": 8.7, "centre_eV": -2.39, "lower_mark_eV": -3.8, "upper_mark_eV": -1.4}, "Zn 3d": {"electrons_per_atom": 10.0, "centre_eV": -7.61, "lower_mark_eV": -8.1, "upper_mark_eV": -7.2}}, "states_at_the_fermi_level_per_eV_per_atom": 0.32, "mean_states_per_eV_per_atom_in_ranges_from_the_fermi_level": {"−1.5 to 0 eV": 0.38, "−0.3 to 0 eV": 0.35, "0 to 0.3 eV": 0.27, "0 to 1.5 eV": 0.31}, "shares_at_the_fermi_level_percent": {"Ir 5d": 20, "the rest": 80}, "states_at_the_fermi_level_per_eV_per_atom_of_its_element": {"Ir 5d": 0.26, "Zn 3d": 0.006}}, "structure": {"cell": {"a": 8.045, "b": 6.786, "c": 4.847}, "sites": [["Mg", "8g", 0.1816, 0.3462, 0.25], ["Ir", "4c", 0, 0.6794, 0.25], ["Zn", "4a", 0, 0, 0]], "relaxed_in": "r²SCAN", "starting_structure": "a guess, made by putting other elements into another crystal's structure, and relaxing or resizing it with learned potentials"}, "ground_state": {"method": "r²SCAN", "program": "our DFT code", "energy_above_hull_meV_per_atom": 0, "magnetic_order": "none"}, "notes_on_the_results": {"notes": ["Within 1.5 eV of the Fermi level the density of states, per eV and atom and averaged over about 0.1 eV, is highest (0.64) at the lower end of that range. Within 1.5 eV of the Fermi level it is lowest (0.26) at the upper end of that range.", "The rest of the states lies in shells that aren't named, such as most elements' outer s, or in no orbital, as between the atoms. At the Fermi level it is so large that the named shells are a poor description. Most metals' empty p shells aren't projected on, so their neighbours' counts and shares take in part of that weight."]}, "run_times": {"this_property": ["Our DFT code, r²SCAN single point with density of states (8 atoms, 392 k-points, 2,366-point k-mesh for the density of states): 18 s on 16 vCPUs (AMD EPYC)."]}}